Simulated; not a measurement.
{"formula": "Pb5O4(SO4)", "space_group": "P2_1/c", "property": "point defect", "of": {"defect": "interstitial H"}, "method": {"name": "r²SCAN supercell at one k-point, searched from several starting structures in PBEsol, corrected for its size, and set against HSE06's band edges", "program": "VASP 6.6.1, with our DFT code for the band edges and the permittivity, and pydefect 0.10.1 for the correction", "known_error": "Hydrogen's levels were 0.07 eV from measured ones on average in eight semiconductors, though in wide gaps it came out deep where a shallow state is also seen; formation energies were 0.5 eV off for Schottky and Frenkel pairs, nearly all in halides, and a like calculation of neutral oxygen vacancies was 0.8 eV off."}, "notes": ["Charges from +1 to −1 were calculated, in a supercell of 112 atoms whose images lie 13.6 Å apart. There, at one mean-value k-point, away from Γ, VASP relaxed twelve defect structures with PBEsol, and then, with r²SCAN, the best at each charge that the defect held. A relaxation stops, often at its first step in the second functional, once it is predicted to gain under 4 meV more in the first or 8 meV in the second, and that gain is counted. One that runs out of steps may have up to 50 meV left. The size correction (after Kumagai and Oba) uses a static permittivity of 14 to 22 by axis.", "Only its likeliest places were calculated, so a lower one may have been missed. Only the nearest neighbours are listed, so longer bonds may be left out. In such a compound of Pb, HSE06's gap may be too wide as well as too narrow, and the levels' depths err with it. The edges' error also passes into the formation energies of charged states, and of those with a shallow or localised carrier.", "The remaining notes are on the crystal's structure and ground state.", "The gap in r²SCAN is typically 20 to 30% too narrow, by our tests.", "With spin–orbit coupling a gap in r²SCAN is usually too narrow, so it needn't be nearer the real one than the gap without."], "caution": "Some of these results are doubtful; see the notes after them.", "structure": {"cell": {"a": 7.324, "b": 11.988, "c": 11.62, "beta": 91.23}, "sites": [["Pb", "4e", 0.1039, 0.2382, 0.3824], ["Pb", "4e", 0.1226, 0.5901, 0.8925], ["Pb", "4e", 0.1363, 0.5856, 0.3804], ["Pb", "4e", 0.3764, 0.7484, 0.6184], ["Pb", "4e", 0.3772, 0.0618, 0.6156], ["S", "4e", 0.3579, 0.0988, 0.1527], ["O", "4e", 0.1331, 0.7325, 0.4929], ["O", "4e", 0.1319, 0.0841, 0.4902], ["O", "4e", 0.1422, 0.668, 0.2107], ["O", "4e", 0.2025, 0.1757, 0.1259], ["O", "4e", 0.3244, -0.0104, 0.0993], ["O", "4e", 0.3741, 0.0863, 0.2808], ["O", "4e", 0.3904, 0.5946, 0.005], ["O", "4e", 0.4709, 0.6514, 0.3887]], "relaxed_in": "r²SCAN", "starting_structure": "a measured one from the Crystallography Open Database"}, "values": {"host_band_gap_eV": 3.45, "stable_charges": [1, -1], "further_charges_may_be_stable": true, "transition_levels": [{"charges": "+1/-1", "above_valence_band_eV": 2.81, "below_conduction_band_eV": 0.64}], "formation_energy_with_fermi_level_at_valence_band_top_eV": {"+1": -1.49, "-1": 4.13}, "formation_energy_with_fermi_level_in_mid_gap_eV": 0.24, "growth_for_these_energies": {"favours_the_defect": "most", "chemical_potentials_from_elements_at_0_K_eV": {"H": -0.71}, "in_equilibrium_with": ["H₂ gas at 1000 K and 1 bar"]}}, "ground_state": {"method": "r²SCAN", "program": "our DFT code", "energy_above_hull_meV_per_atom": 0, "magnetic_order": "none"}, "notes_on_the_results": {"notes": ["Aligned by the mean electrostatic potential, HSE06's valence-band top lies 0.39 eV below r²SCAN's, and its conduction-band bottom 0.16 eV above r²SCAN's, whose gap is 2.89 eV with the supercell's settings. These values leave out spin–orbit coupling, which narrows the ground state's gap by 0.13 eV. Unless it is said below, a deep level stays put while those edges move, so its depth changes by that edge's shift.", "The level (+1/−1) takes more than one electron at once, but there the charge 0 lies 0.10 eV higher with its electron self-trapped (and its self-interaction taken out), so near that a negative U isn't shown.", "At a charge of +1, it has 1 O at 0.97 Å. At a charge of −1, it has 2 Pb at 2.01 to 2.37 Å.", "The following capture's numbers are only for information, and aren't settled, since one of its two states is never stable. At a charge of 0 the defect can capture a hole from the valence-band top, which frees 2.91 eV. The atoms then move, by 4.1 amu^½ Å in mass-weighted distance, and give 0.75 eV to phonons, so the emission peaks at 2.16 eV. Of that relaxation, 0.23 eV is the correction for the cell's size, mostly for the ions' polarisation beyond it. The motion and its forces are only those within the cell. By the forces that set off that motion, the phonons' mean energy is 74 meV, and so the Huang–Rhys factor is 10. That makes the band 0.56 eV wide at half its height in the cold, and 0.59 eV at 300 K. The two states' parabolas cross 1.6 eV up, which is the classical barrier to capture without light. Any error in HSE06's gap passes into these energies. This capture is at the level (+1/0), 2.91 eV above the valence-band top and 0.54 eV below the conduction-band bottom. That isn't among the levels above, since the state at a charge of 0 misses being stable by 0.10 eV where it comes nearest. In that state the electron traps itself. 37% of its orbital is on one Pb, with 15% in all on two O and 8% on another Pb nearby. The first Pb's 3 bonds to O, of 2.22 to 2.33 Å, lengthen by between 0.02 and 0.28 Å. The Pb moves 0.19 Å relative to those neighbours. Farther out, one H at 2.81 Å moves most, by 0.30 Å.", "With the Fermi level at the valence-band top, the formation energy is 1.42 eV at a charge of 0. By these runs that charge is never stable.", "H₂ is taken as no richer than at 1000 K and 1 bar, and all else is at 0 K. Steam and hydrogen's other gaseous compounds are counted only as solids at 0 K, so in a crystal that hydrogen reduces easily the true formation energy is higher. With the Fermi level less than 1.49 eV above the valence-band top its energy is below zero, so it would form until it had pushed the Fermi level back.", "The remaining notes are on the crystal's structure and ground state.", "The ground state's band edges weren't searched for again with spin–orbit coupling, so its gap with that may be too wide."]}, "run_times": {"this_property": ["Our DFT code, r²SCAN single point, 2 runs (56 atoms): 18 s (8 k-points) and 55 s (40 k-points) on 16 vCPUs (Intel Xeon).", "Our DFT code, HSE06 single point with band energies (56 atoms, 6 k-points, bands at 1 k-point): 5.1 min on 32 vCPUs (Intel Xeon).", "Our DFT code, r²SCAN single point with band energies (56 atoms, 24 k-points, bands at 4 k-points): 36 s on 16 vCPUs (Intel Xeon).", "Our DFT code, r²SCAN DFPT Γ-point phonons, permittivity and Born charges with their ground state (56 atoms, 16 k-points, further k-points of its own for the field's response): 11 min on 16 vCPUs (Intel Xeon).", "pydefect, finite-size charge corrections, 19 runs: 2 to 7 s each on 4 vCPUs, summing to 54 s.", "Its runs, timed or not, include those on the perfect crystal, and any on an element, but not those behind its hull of competing phases."]}}